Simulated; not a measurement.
{"title": "Selective deposition: Si₂Cl₆ [hexachlorodisilane] on a layer of the inhibitor SiMe₃(NMe₂) [(dimethylamino)trimethylsilane] on amorphous SiO₂ with 4.1 OH per nm²", "layer": {"each_molecule_binds_by": "SiMe₃(NMe₂) + H* → SiC₃H₉* + C₂H₇N", "molecules_in_the_full_cell": 4, "molecules_per_nm2": 2.8, "note": "The layer is taken as given here, whether or not it would form and last at a process's temperature."}, "notation": "A star marks what is bound to the surface, and an inhibitor's group is written as its formula in square brackets.", "series": [{"series": "Selective deposition: Si₂Cl₆ [hexachlorodisilane] on a layer of SiMe₃(NMe₂) [(dimethylamino)trimethylsilane] on each surface", "what_changes": "the surface"}, {"series": "Selective deposition: each precursor on a layer of SiMe₃(NMe₂) [(dimethylamino)trimethylsilane] on amorphous SiO₂ with 4.1 OH per nm²", "what_changes": "the precursor"}, {"series": "Selective deposition: Si₂Cl₆ [hexachlorodisilane] on a layer of each inhibitor on amorphous SiO₂ with 4.1 OH per nm²", "what_changes": "the inhibitor"}], "method": {"slab": "The slab was cut from a glass that the learned potential PET-MAD-S 1.6 quenched from the melt, and that r²SCAN+rVV10 relaxed to zero stress. Its lower part is held, and the cut bonds there are capped with H or OH. That potential chose which silanols to condense, and annealed the top, and r²SCAN+rVV10 then chose among several forms. Learned potentials proposed the layer's packing. For this record DFT relaxed all but the 34 held atoms of the slab's 149 (Si₃₃C₁₂H₄₄O₆₀), in a periodic cell of 12.05 by 12.04 Å at 91° (1.45 nm²) that is 32.5 Å high. Those atoms and that height are the full layer's.", "dft": "Plane-wave PAW DFT, with a cutoff of 540 eV (around which the plane waves fade out), the Γ point alone, Gaussian smearing of 0.01 eV and a dipole correction. Each gas is one molecule in a box, at the same cutoff. Structures were converged on r²SCAN+rVV10's own forces, to 0.05 eV/Å, or at worst 0.1, unless a doubt says otherwise, by our optimiser, in which a learned potential only chooses the next point. Each energy is then a single point with a search for lower electronic states, magnetic ones included. The values in HSE06-D3(BJ), optB88-vdW, rev-vdW-DF2 and ωB97M-V are such single points on r²SCAN+rVV10's structures, and not those methods' own minima or saddles.", "search": "The structures were proposed by the potential PET-MAD (PET-MAD-S 1.6, learned from r²SCAN without spin), with D3(BJ) added. For binding, the whole precursor was dropped on the layer from up to 32 starts, and the lowest were briefly annealed with the layer. A reaction's own start counts as bound too, unless the potential's way in to it has a hump that would hinder it. A lower start behind such a hump is noted, or listed as a reaction if it binds by over 1.8 eV. Each search's energies count from the lowest, in DFT, of a few forms of the layer alone, among them any lower one that it had itself made. These reactions were searched, unless a note says otherwise: the sort that is fastest on the clean face and up to two others, at the roomiest places that the layer leaves, and the likeliest of a few sorts of attack on the inhibitor. For each, the precursor was lowered into the layer from up to 32 starts, held with its bonds half made, and annealed. The lowest structures were climbed to saddles, or scanned along those bonds. Where the top was low, the precursor was also drawn back out by stages, to look for a higher point on its way in. DFT then converged the best path's top and its products, but didn't follow the path between them. A saddle has a negative curvature in DFT along the reacting bonds, and may have soft unstable motions besides. Where none was reached, the top is a structure that springs held, without the springs' energy, which can lie above or below the true saddle. Where the way in has a top too, the values are for the one whose free energy at 500 K is estimated to be higher, and each rate takes whichever is higher by its own method and temperature. A second learned potential also annealed some of the best structures, and its structure is used where DFT found that clearly lower. A lower pose or path, or another reaction altogether, may exist.", "states": "All of these are r²SCAN+rVV10's, unless a key names another method. An atom's number is its place in the cell, and a bonded neighbour is any atom within about 1.3 times the sum of the covalent radii, which at a saddle can be a mere contact. Energies count from the surface before the step, with any arriving gas far away. Bader's charges are left out where their basins were doubtful, and on a slab with covalent bonds between like atoms, where their signs can mislead. Löwdin's are on another scale, and are too positive by the electrons that their orbitals miss, as their mean shows. A slab's gap and edges are those of the whole thin slab at its k-points, surface states and underside included, so they aren't the material's own. The dipole is the whole cell's, and is positive where its positive end is on top. The room above a site is the mean distance to the inhibitors' nearest heavy atom from points 1.5, 3 and 4.5 Å above it, each counted up to 6 Å. Positions are those of the precursor and the atoms that hold it, with the vacuum along +z.", "rates": "Rates are by transition-state theory, from each named method's energies on r²SCAN+rVV10's structures, with a value for each temperature. The spread is the range of the methods' logarithms. rev-vdW-DF2 and optB88-vdW are close kin, so their agreement shows little. Gases are ideal, with their translation, rigid rotation, symmetry number and spin. Calculated vibrations are r²SCAN+rVV10's harmonic ones, of the whole molecule and of the surface's light atoms that it engages. A small imaginary one counts as real, and any under 50 cm⁻¹ is raised to that. Vibrations from the clean face are r²SCAN+rVV10's harmonic ones for the same sort of state without the inhibitor, so they leave out any entropy that crowding takes. Estimated vibrations come from a rule of ours, which turns a gas's rigid motions into soft vibrations and is fitted to calculated ones, so their prefactors are only typical ones. On 919 calculated states, most of them outside that fit, it misses the free energy's thermal part by 12% on average (about 13-fold in a rate at 280 °C), and by far more with bulky ligands, so it's shifted to match a like calculated state where there is one. Every site is taken to cover 0.2 nm², to match the calculated one, to ignore its neighbours and to trap each molecule that strikes it while it's empty. Desorption follows from that by detailed balance. “At once” marks a constant over kT/h, about 10¹³ s⁻¹, where this theory fails and no spread is given. A reaction's rate is how fast an unreacted site is converted for good, if that were its only reaction. A product can fall back until its by-product leaves, or until a further step uses it up, which is assumed to take a second. Only the time that a site spends unreacted is counted, so a rate can exceed that step's. The rate includes the wait for a molecule, so it can't exceed the collisions, and methods that all reach that limit may still differ on the barrier. Tunnelling, other conformers and a weakly bound molecule's free gliding are left out, so the spread isn't the whole error. These are single steps on an ideal face, and not rates of growth."}, "known_errors": ["This method's transition states missed our check against measurements: r²SCAN+rVV10 put 18 of 19, mostly of small molecules on silicon and metals, lower against the gas than experiments do, and was off by 0.38 eV on average (76% of their mean size, or 3.7 decades in a rate at 250 °C), and rev-vdW-DF2 by 0.30 eV (59%). A second check judged r²SCAN+rVV10's mean errors by pass marks that we fixed beforehand. Its measurements are mostly of small molecules, and its desorptions mostly of weakly bound ones, near 200 K. The 55 free-energy barriers to desorption from metals were 22% off, mostly too high, which passes, but is no better than guessing one value for all (rev-vdW-DF2 was 30% off, mostly too low, and misses). Without Au and Ag r²SCAN+rVV10's error is 32%, which would miss. The 31 on bare oxides and graphite were 18% off, which passes (rev-vdW-DF2 was 29% off, and misses). The 20 prefactors of desorption were 1.5 decades off, mostly too high, which only just passes, but is no better than guessing one value for all. The 16 free-energy barriers to a first reaction on metals were 26% off, mostly too low, which misses (rev-vdW-DF2 was 26% off, mostly too low, and misses). The 14 free-energy barriers to a layer's decomposition on metals were 51% off, mostly too high, which misses, and is no better than guessing one value for all (rev-vdW-DF2 was 50% off, and misses). The worst was four times too high, in a perfect layer that left its fragments no free site, and 3 more layers gave no value. The 10 chances that a precursor reacts at a collision were 4.2 decades off, too high in 8, which misses, and is no better than guessing one value for all (rev-vdW-DF2 was 4.0 decades off, too high in 8, and misses). About half of those references are our estimates from the dose that saturates a face, whereas the calculation is for its best site. The 12 chances that H₂ or CH₄ reacts at a collision with a metal were 1.6 decades off, too high in 12, which passes (rev-vdW-DF2 was 1.0 decades off, too high in 10, and passes). The 43 full layers' densities were 27% off, which misses. On metals the outcome was right for 42 of 43 molecules that react on heating, and 18 of 27 that leave whole, which misses. Another 5 of its slowest cases hadn't ended. No rate was checked for a precursor of Mo, Ru or Hf, on a native oxide, or for any precursor on a layer.", "The layer is one packing in a small periodic cell, on an ideal slab, and a missing molecule repeats in every cell. A real layer has a range of gaps, and boundaries and dirt, and can spread aside to make room. A co-reactant can also change it, as by hydrolysing a silane's remaining ligands. So these numbers don't say whether a real film grows. No barrier in a layer has been checked against a measurement.", "Forty cases on layers were searched again, from another seed and with twice the effort. In r²SCAN+rVV10, 76 bound states moved by 0.06 eV on average (5% of the binding), and three were lower by 0.2 to 0.9 eV. 126 reactions' tops moved by 0.15 eV (13% of their mean distance from the gas's level): 12 were lower by 0.2 to 1.3 eV, and 14 higher by 0.2 to 1.0. So the fastest rate at 250 °C moved over a hundredfold on 17 of 75 faces. Both searches share their potentials and their rules for sites, and can miss the same path.", "Outside the rates, energies are electronic ones, extrapolated to no smearing, with no zero-point, thermal or entropy terms and no spin–orbit coupling. They hold for this slab and coverage, and the slab's size wasn't varied for this case.", "These are calculated steps on ideal slabs, and no forecast of whether or where a film grows, even where the methods agree. A rule that we built on such steps called 22 of 50 published cases of selective deposition rightly (44%), where always saying “no selectivity” gets 25.", "The SiO₂ slab isn't in its lowest form. The values here count from the slab as it was prepared, unless they say otherwise."], "doubts": ["This is one patch of 1.5 nm² of one glass, whose sites differ from each other and from other patches'. It has strained small rings, and hollows about 5 Å deep."], "on_the_full_layer": {"the_layer_alone": {"room_above_the_roomiest_site_Å": 3.2, "loewdin_charges_e": {"mean of all atoms": 0.06}, "gap_eV": {"r²SCAN+rVV10": 5.7, "HSE06-D3(BJ)": 6.59}, "band_edges_from_the_vacuum_eV": {"r²SCAN+rVV10": {"highest_filled": -6.93, "lowest_empty": -1.22}, "HSE06-D3(BJ)": {"highest_filled": -7.57, "lowest_empty": -0.97}}, "dipole_e_Å": 0.06}, "binding": {"value": {"quantity": "adsorption energy of the whole precursor, which is negative where it binds", "eV": {"r²SCAN+rVV10": -0.5, "HSE06-D3(BJ)": -0.64, "optB88-vdW": -0.73, "rev-vdW-DF2": -0.46, "ωB97M-V": -0.6}, "agreement": "The slab's 5 methods with dispersion agree on the sign, and span 0.27 eV, or 54% of r²SCAN+rVV10's value."}, "held_by": "no bond or hydrogen bond, going by distances", "shortest_distances_Å": {"its Cl to an inhibitor's H": 2.81}, "height_of_its_Si_above_the_undisturbed_layer's_highest_heavy_atom_Å": 1.3, "bader_charge_of_the_bound_molecule_e": 0.0}, "reactions": [{"sort": "exchange of its Cl with the face's O–H", "equation": "O–H* + Si₂Cl₆ → O–Si(SiCl₃)Cl₂* + HCl", "outcome": "DFT converged a saddle, which in the learned potential leads from the whole precursor to the products. On the way in between the inhibitors, the potential found no hump that lay above both its own top of the reaction and a level 1.1 eV under the gas.", "values": [{"quantity": "energy of the saddle, from the layer and the gas apart", "eV": {"r²SCAN+rVV10": 1.93, "HSE06-D3(BJ)": 1.97, "optB88-vdW": 1.78, "rev-vdW-DF2": 2.12, "ωB97M-V": 1.75}, "agreement": "The slab's 5 methods with dispersion agree on the sign, and span 0.37 eV, or 19% of r²SCAN+rVV10's value."}, {"quantity": "barrier, from the bound precursor to the saddle", "eV": {"r²SCAN+rVV10": 2.43, "HSE06-D3(BJ)": 2.61, "optB88-vdW": 2.51, "rev-vdW-DF2": 2.58, "ωB97M-V": 2.35}, "agreement": "The slab's 5 methods with dispersion span 0.26 eV, or 11% of r²SCAN+rVV10's value."}, {"quantity": "that top less the same reaction's on the clean face, each from its own reactants apart, in its own cell and at its own best site, which needn't be the same one", "eV": {"r²SCAN+rVV10": 1.91, "HSE06-D3(BJ)": 2.02, "optB88-vdW": 1.91, "rev-vdW-DF2": 2.0, "ωB97M-V": 1.73}, "agreement": "The slab's 5 methods with dispersion agree on the sign, and span 0.29 eV, or 15% of r²SCAN+rVV10's value."}, {"quantity": "reaction energy with all the products on the surface, from the layer and the gas apart", "eV": {"r²SCAN+rVV10": 0.71, "HSE06-D3(BJ)": 0.66, "optB88-vdW": 0.49, "rev-vdW-DF2": 0.89, "ωB97M-V": 0.43}, "agreement": "The slab's 5 methods with dispersion agree on the sign, and span 0.46 eV, or 65% of r²SCAN+rVV10's value."}, {"quantity": "reaction energy with its last product in the gas, from the layer and the gas apart", "eV": {"r²SCAN+rVV10": 0.93, "HSE06-D3(BJ)": 0.9, "optB88-vdW": 0.77, "rev-vdW-DF2": 1.1, "ωB97M-V": 0.66}, "agreement": "The slab's 5 methods with dispersion agree on the sign, and span 0.44 eV, or 47% of r²SCAN+rVV10's value."}], "states": [{"state": "the reaction's top", "energy_eV": 1.93, "lengths_Å": {"H93–Cl156": 1.64, "Si150–O92": 1.78, "O92–H93": 1.12, "Si150–Cl156": 2.63}, "height_of_its_Si_above_the_undisturbed_layer's_highest_heavy_atom_Å": -0.9, "bonded_neighbours_Å": {"O92": "H93 1.12, Si72 1.70, Si150 1.78", "H93": "O92 1.12, Cl156 1.64", "Si150": "O92 1.78, Cl157 2.04, Cl155 2.06, Cl156 2.63, Si152 2.38", "Cl156": "H93 1.64, Si150 2.63"}, "bader_charges_e": {"O92": -1.57, "H93": 0.58, "Si150": 2.28, "Cl156": -0.63}, "loewdin_charges_e": {"O92": -0.69, "H93": 0.33, "Si150": 0.98, "Cl156": -0.38, "mean of all atoms": 0.06}, "gap_eV": {"r²SCAN+rVV10": 4.69, "HSE06-D3(BJ)": 5.48}, "dipole_e_Å": -0.69}, {"state": "the products on the surface", "energy_eV": 0.71, "lengths_Å": {"H93–Cl156": 1.28, "Si150–O92": 1.63, "O92–H93": 5.51, "Si150–Cl156": 6.69}, "height_of_its_Si_above_the_undisturbed_layer's_highest_heavy_atom_Å": -1.1, "bonded_neighbours_Å": {"O92": "Si150 1.63, Si72 1.64", "H93": "Cl156 1.28", "Si150": "O92 1.63, Cl155 2.04, Cl157 2.05, Si152 2.35", "Cl156": "H93 1.28"}, "bader_charges_e": {"O92": -1.67, "H93": 0.31, "Si150": 2.4, "Cl156": -0.32}, "loewdin_charges_e": {"O92": -0.79, "H93": 0.26, "Si150": 1.07, "Cl156": -0.18, "mean of all atoms": 0.06}, "gap_eV": {"r²SCAN+rVV10": 5.29, "HSE06-D3(BJ)": 6.21}, "dipole_e_Å": -0.54}, {"state": "the surface without what leaves", "energy_eV": 0.93, "lengths_Å": {"Si150–O92": 1.63}, "height_of_its_Si_above_the_undisturbed_layer's_highest_heavy_atom_Å": -1.1, "bonded_neighbours_Å": {"O92": "Si150 1.63, Si72 1.64", "Si150": "O92 1.63, Cl155 2.04, Cl157 2.05, Si152 2.35"}, "bader_charges_e": {"O92": -1.67, "Si150": 2.41}, "loewdin_charges_e": {"O92": -0.79, "Si150": 1.07, "mean of all atoms": 0.06}, "gap_eV": {"r²SCAN+rVV10": 5.29, "HSE06-D3(BJ)": 6.21}, "dipole_e_Å": -0.43}]}, {"sort": "an attack across the Si–O bond that anchors the inhibitor", "equation": "O–[C₃H₉Si]* + Si₂Cl₆ → O–Si(SiCl₃)Cl₂* + [C₃H₉Si]Cl"}], "not_searched": ["The clean face's reaction O–H* + Si₂Cl₆ → O–SiCl₃* + SiHCl₃ wasn't searched here."], "rates": {"celsius": [250, 400, 550], "gas_pressure_Pa": 10, "log10_collisions_with_a_site_per_second": [4.1, 4.1, 4.0], "the_whole_molecule": {"vibrations": "estimated", "entropy_of_adsorption_J_per_mol_K_at_400_C_and_1_bar": -172, "desorption": {"log10_rate_constant_per_second": {"r²SCAN+rVV10": ["at once", "at once", "at once"], "rev-vdW-DF2": ["at once", "at once", "at once"], "optB88-vdW": [11.2, 12.5, "at once"], "HSE06-D3(BJ)": [12.1, "at once", "at once"], "ωB97M-V": [12.5, "at once", "at once"]}}, "log10_share_of_sites_taken_if_it_did_not_react": {"r²SCAN+rVV10": [-9.3, -10.1, -10.6], "rev-vdW-DF2": [-9.6, -10.4, -10.9], "optB88-vdW": [-7.1, -8.4, -9.2], "HSE06-D3(BJ)": [-7.9, -9.1, -9.8], "ωB97M-V": [-8.4, -9.4, -10.1], "spread": [2.5, 2.0, 1.7]}}, "reactions": [{"equation": "O–H* + Si₂Cl₆ → O–Si(SiCl₃)Cl₂* + HCl", "vibrations": "from the clean face and estimated", "over_its_transition_state_from_the_bound_molecule": {"log10_prefactor_per_second_at_400_C": 11.5, "log10_rate_constant_per_second": {"r²SCAN+rVV10": [-11.6, -6.5, -3.2], "rev-vdW-DF2": [-13.1, -7.6, -4.1], "optB88-vdW": [-12.4, -7.1, -3.7], "HSE06-D3(BJ)": [-13.3, -7.8, -4.3], "ωB97M-V": [-10.8, -5.9, -2.7], "spread": [2.5, 1.9, 1.6]}}, "log10_rate_per_site_per_second_if_it_were_the_only_reaction": {"r²SCAN+rVV10": [-20.9, -16.6, -13.8], "rev-vdW-DF2": [-22.7, -18.0, -15.0], "optB88-vdW": [-19.5, -15.5, -12.9], "HSE06-D3(BJ)": [-21.3, -16.9, -14.1], "ωB97M-V": [-19.2, -15.3, -12.7], "spread": [3.5, 2.7, 2.3]}}, {"equation": "O–[C₃H₉Si]* + Si₂Cl₆ → O–Si(SiCl₃)Cl₂* + [C₃H₉Si]Cl, where the inhibitor's group is in square brackets", "vibrations": "estimated", "over_its_transition_state_from_the_bound_molecule": {"log10_prefactor_per_second_at_400_C": 11.5, "arrhenius_activation_energy_eV_at_400_C": {"r²SCAN+rVV10": 2.11, "rev-vdW-DF2": 2.13, "optB88-vdW": 2.05, "HSE06-D3(BJ)": 2.19, "ωB97M-V": 1.93}, "log10_rate_constant_per_second": {"r²SCAN+rVV10": [-8.8, -4.3, -1.4], "rev-vdW-DF2": [-9.0, -4.4, -1.5], "optB88-vdW": [-8.3, -3.9, -1.1], "HSE06-D3(BJ)": [-9.6, -4.9, -1.9], "ωB97M-V": [-7.1, -2.9, -0.3], "spread": [2.5, 2.0, 1.6]}}, "log10_reverse_rate_constant_per_second": {"r²SCAN+rVV10": [-5.0, -0.9, 1.7], "rev-vdW-DF2": [-3.3, 0.4, 2.7], "optB88-vdW": [-4.2, -0.4, 2.1], "HSE06-D3(BJ)": [-5.5, -1.3, 1.3], "ωB97M-V": [-4.9, -0.9, 1.7], "spread": [2.2, 1.7, 1.4]}, "desorption_of_its_by_product": "at once", "log10_chance_that_a_colliding_molecule_reacts_before_it_leaves": {"r²SCAN+rVV10": [-22.3, -18.5, -16.1], "rev-vdW-DF2": [-22.8, -19.0, -16.5], "optB88-vdW": [-19.5, -16.4, -14.3], "HSE06-D3(BJ)": [-21.7, -18.1, -15.7], "ωB97M-V": [-19.6, -16.4, -14.4], "spread": [3.3, 2.6, 2.2]}, "log10_rate_per_site_per_second_if_it_were_the_only_reaction": {"r²SCAN+rVV10": [-18.1, -14.4, -12.1], "rev-vdW-DF2": [-18.7, -14.9, -12.4], "optB88-vdW": [-15.3, -12.3, -10.3], "HSE06-D3(BJ)": [-17.5, -14.0, -11.7], "ωB97M-V": [-15.4, -12.3, -10.4], "spread": [3.4, 2.6, 2.1]}}]}}, "on_the_layer_with_one_molecule_missing": {"the_layer_alone": {"room_above_the_roomiest_site_Å": 4.3, "gap_eV": {"r²SCAN+rVV10": 5.64, "HSE06-D3(BJ)": 6.53}, "band_edges_from_the_vacuum_eV": {"r²SCAN+rVV10": {"highest_filled": -7.07, "lowest_empty": -1.43}, "HSE06-D3(BJ)": {"highest_filled": -7.71, "lowest_empty": -1.18}}, "dipole_e_Å": -0.1}, "binding": {"value": {"quantity": "adsorption energy of the whole precursor, which is negative where it binds", "eV": {"r²SCAN+rVV10": -0.57, "HSE06-D3(BJ)": -0.69, "optB88-vdW": -0.81, "rev-vdW-DF2": -0.51, "ωB97M-V": -0.66}, "agreement": "The slab's 5 methods with dispersion agree on the sign, and span 0.30 eV, or 53% of r²SCAN+rVV10's value."}, "held_by": "no bond or hydrogen bond, going by distances", "shortest_distances_Å": {"its Cl to the face's Si": 3.66}, "height_of_its_Si_above_the_undisturbed_layer's_highest_heavy_atom_Å": 1.6, "bader_charge_of_the_bound_molecule_e": 0.01}, "reactions": [{"sort": "exchange of its Cl with the face's O–H", "equation": "O–H* + Si₂Cl₆ → O–Si(SiCl₃)Cl₂* + HCl", "outcome": "DFT converged a saddle, which in the learned potential leads from the whole precursor to the products. On the way in between the inhibitors, the potential found no hump that lay above both its own top of the reaction and a level 1.1 eV under the gas.", "values": [{"quantity": "energy of the saddle, from the layer and the gas apart", "eV": {"r²SCAN+rVV10": 0.71, "HSE06-D3(BJ)": 0.66, "optB88-vdW": 0.48, "rev-vdW-DF2": 0.75, "ωB97M-V": 0.69}, "agreement": "The slab's 5 methods with dispersion agree on the sign, and span 0.27 eV, or 38% of r²SCAN+rVV10's value."}, {"quantity": "barrier, from the bound precursor to the saddle", "eV": {"r²SCAN+rVV10": 1.28, "HSE06-D3(BJ)": 1.35, "optB88-vdW": 1.29, "rev-vdW-DF2": 1.25, "ωB97M-V": 1.35}, "agreement": "The slab's 5 methods with dispersion span 0.10 eV, or 8% of r²SCAN+rVV10's value."}, {"quantity": "that top less the same reaction's on the clean face, each from its own reactants apart, in its own cell and at its own best site, which needn't be the same one", "eV": {"r²SCAN+rVV10": 0.69, "HSE06-D3(BJ)": 0.71, "optB88-vdW": 0.61, "rev-vdW-DF2": 0.63, "ωB97M-V": 0.67}, "agreement": "The slab's 5 methods with dispersion agree on the sign, and span 0.10 eV, or 14% of r²SCAN+rVV10's value."}, {"quantity": "reaction energy with all the products on the surface, from the layer and the gas apart", "eV": {"r²SCAN+rVV10": -0.21, "HSE06-D3(BJ)": -0.27, "optB88-vdW": -0.44, "rev-vdW-DF2": -0.11, "ωB97M-V": -0.35}, "agreement": "The slab's 5 methods with dispersion agree on the sign, and span 0.33 eV, or 157% of r²SCAN+rVV10's value."}, {"quantity": "reaction energy with its last product in the gas, from the layer and the gas apart", "eV": {"r²SCAN+rVV10": 0.11, "HSE06-D3(BJ)": 0.01, "optB88-vdW": -0.08, "rev-vdW-DF2": 0.16, "ωB97M-V": -0.04}, "agreement": "The slab's 5 methods with dispersion disagree on the sign, and span 0.24 eV, or 218% of r²SCAN+rVV10's value."}], "states": [{"state": "the reaction's top", "energy_eV": 0.71, "lengths_Å": {"H98–Cl144": 1.64, "Si138–O97": 1.78, "O97–H98": 1.13, "Si138–Cl144": 2.6}, "height_of_its_Si_above_the_undisturbed_layer's_highest_heavy_atom_Å": -0.3, "bonded_neighbours_Å": {"O97": "H98 1.13, Si79 1.70, Si138 1.78", "H98": "O97 1.13, Cl144 1.64", "Si138": "O97 1.78, Cl145 2.03, Cl143 2.10, Cl144 2.60, Si140 2.36", "Cl144": "H98 1.64, Si138 2.60"}, "bader_charges_e": {"O97": -1.57, "H98": 0.59, "Si138": 2.25, "Cl144": -0.63}, "gap_eV": {"r²SCAN+rVV10": 4.85, "HSE06-D3(BJ)": 5.64}, "dipole_e_Å": -0.58}, {"state": "the products on the surface", "energy_eV": -0.21, "lengths_Å": {"H98–Cl144": 1.3, "Si138–O97": 1.64, "O97–H98": 2.92, "Si138–Cl144": 3.65}, "height_of_its_Si_above_the_undisturbed_layer's_highest_heavy_atom_Å": -0.6, "bonded_neighbours_Å": {"O97": "Si138 1.64, Si79 1.65", "H98": "Cl144 1.30", "Si138": "O97 1.64, Cl145 2.04, Cl143 2.06, Si140 2.35", "Cl144": "H98 1.30"}, "bader_charges_e": {"O97": -1.67, "H98": 0.36, "Si138": 2.4, "Cl144": -0.39}, "gap_eV": {"r²SCAN+rVV10": 5.4, "HSE06-D3(BJ)": 6.31}, "dipole_e_Å": -0.5}, {"state": "the surface without what leaves", "energy_eV": 0.11, "lengths_Å": {"Si138–O97": 1.63}, "height_of_its_Si_above_the_undisturbed_layer's_highest_heavy_atom_Å": -0.5, "bonded_neighbours_Å": {"O97": "Si138 1.63, Si79 1.65", "Si138": "O97 1.63, Cl145 2.04, Cl143 2.05, Si140 2.34"}, "bader_charges_e": {"O97": -1.67, "Si138": 2.42}, "gap_eV": {"r²SCAN+rVV10": 5.41, "HSE06-D3(BJ)": 6.32}, "dipole_e_Å": -0.29}], "positions_Å": {"the reaction's top": "Si79 11.26 6.72 14.96; O97 11.44 5.79 16.38; H98 10.50 5.44 16.90; Si138 12.28 6.19 17.88; Cl139 14.34 6.48 20.63; Si140 13.03 5.12 19.85; Cl141 11.62 4.72 21.25; Cl142 14.10 3.41 19.50; Cl143 14.19 6.29 17.00; Cl144 9.88 5.35 18.42; Cl145 11.85 8.10 18.46"}}, {"sort": "an attack across the Si–O bond that anchors the inhibitor", "equation": "O–[C₃H₉Si]* + Si₂Cl₆ → O–Si(SiCl₃)Cl₂* + [C₃H₉Si]Cl"}], "not_searched": ["The clean face's reaction O–H* + Si₂Cl₆ → O–SiCl₃* + SiHCl₃ wasn't searched here."], "rates": {"celsius": [250, 400, 550], "gas_pressure_Pa": 10, "log10_collisions_with_a_site_per_second": [4.1, 4.1, 4.0], "the_whole_molecule": {"vibrations": "estimated", "entropy_of_adsorption_J_per_mol_K_at_400_C_and_1_bar": -172, "desorption": {"log10_rate_constant_per_second": {"r²SCAN+rVV10": [12.8, "at once", "at once"], "rev-vdW-DF2": ["at once", "at once", "at once"], "optB88-vdW": [10.5, 11.9, 12.8], "HSE06-D3(BJ)": [11.6, 12.8, "at once"], "ωB97M-V": [11.9, 13.0, "at once"]}}, "log10_share_of_sites_taken_if_it_did_not_react": {"r²SCAN+rVV10": [-8.6, -9.6, -10.2], "rev-vdW-DF2": [-9.2, -10.1, -10.6], "optB88-vdW": [-6.3, -7.8, -8.8], "HSE06-D3(BJ)": [-7.5, -8.7, -9.5], "ωB97M-V": [-7.7, -8.9, -9.7], "spread": [2.9, 2.3, 1.8]}}, "reactions": [{"equation": "O–H* + Si₂Cl₆ → O–Si(SiCl₃)Cl₂* + HCl", "vibrations": "calculated and from the clean face and estimated", "over_its_transition_state_from_the_bound_molecule": {"log10_prefactor_per_second_at_400_C": 11.7, "arrhenius_activation_energy_eV_at_400_C": {"r²SCAN+rVV10": 1.17, "rev-vdW-DF2": 1.14, "optB88-vdW": 1.18, "HSE06-D3(BJ)": 1.23, "ωB97M-V": 1.23}, "log10_rate_constant_per_second": {"r²SCAN+rVV10": [0.4, 2.9, 4.5], "rev-vdW-DF2": [0.7, 3.2, 4.7], "optB88-vdW": [0.4, 2.9, 4.5], "HSE06-D3(BJ)": [-0.2, 2.5, 4.1], "ωB97M-V": [-0.2, 2.5, 4.1], "spread": [0.9, 0.7, 0.6]}}, "log10_reverse_rate_constant_per_second": {"r²SCAN+rVV10": [2.8, 4.7, 5.9], "rev-vdW-DF2": [3.5, 5.2, 6.4], "optB88-vdW": [2.8, 4.7, 5.9], "HSE06-D3(BJ)": [2.8, 4.7, 5.9], "ωB97M-V": [1.7, 3.9, 5.2], "spread": [1.8, 1.3, 1.2]}, "desorption_of_its_by_product": {"log10_rate_constant_per_second": {"r²SCAN+rVV10": [12.8, "at once", "at once"], "rev-vdW-DF2": ["at once", "at once", "at once"], "optB88-vdW": [12.5, 13.0, "at once"], "HSE06-D3(BJ)": ["at once", "at once", "at once"], "ωB97M-V": [12.9, "at once", "at once"]}}, "log10_chance_that_a_colliding_molecule_reacts_before_it_leaves": {"r²SCAN+rVV10": [-12.3, -10.8, -9.7], "rev-vdW-DF2": [-12.6, -11.0, -9.9], "optB88-vdW": [-10.1, -9.0, -8.3], "HSE06-D3(BJ)": [-11.8, -10.3, -9.4], "ωB97M-V": [-12.1, -10.6, -9.6], "spread": [2.5, 2.0, 1.6]}, "log10_rate_per_site_per_second_if_it_were_the_only_reaction": {"r²SCAN+rVV10": [-8.2, -6.7, -5.7], "rev-vdW-DF2": [-8.5, -6.9, -5.9], "optB88-vdW": [-6.0, -4.9, -4.3], "HSE06-D3(BJ)": [-7.6, -6.3, -5.3], "ωB97M-V": [-7.9, -6.5, -5.5], "spread": [2.5, 2.0, 1.6]}}, {"equation": "O–[C₃H₉Si]* + Si₂Cl₆ → O–Si(SiCl₃)Cl₂* + [C₃H₉Si]Cl, where the inhibitor's group is in square brackets", "vibrations": "estimated", "over_its_transition_state_from_the_bound_molecule": {"log10_prefactor_per_second_at_400_C": 11.7, "log10_rate_constant_per_second": {"r²SCAN+rVV10": [-11.9, -6.7, -3.3], "rev-vdW-DF2": [-11.1, -6.0, -2.8], "optB88-vdW": [-11.2, -6.1, -2.9], "HSE06-D3(BJ)": [-12.7, -7.3, -3.8], "ωB97M-V": [-10.8, -5.8, -2.6], "spread": [1.9, 1.5, 1.2]}}, "log10_rate_per_site_per_second_if_it_were_the_only_reaction": {"r²SCAN+rVV10": [-20.5, -16.3, -13.5], "rev-vdW-DF2": [-20.3, -16.1, -13.4], "optB88-vdW": [-17.5, -13.9, -11.6], "HSE06-D3(BJ)": [-20.2, -16.0, -13.3], "ωB97M-V": [-18.6, -14.7, -12.3], "spread": [3.0, 2.4, 1.9]}}]}}, "run_times": ["annealing of the layer with the learned potential PET-MAD and D3(BJ), 2 runs (137 to 149 atoms): 374 to 556 s each on 16 vCPUs (AMD EPYC).", "search for the precursor's poses on the layer with the learned potential PET-MAD and D3(BJ), 2 runs (145 to 157 atoms): 634 to 711 s each on 16 vCPUs (AMD EPYC, Intel Xeon).", "search for the precursor's reaction in the layer with the learned potential PET-MAD and D3(BJ), 4 runs (145 to 157 atoms): 1,980 to 2,720 s each on 16 vCPUs (Intel Xeon).", "r²SCAN+rVV10 relaxation of a molecule in the DFT code, with the learned potential PET-MAD choosing the steps, 4 runs (2 to 14 atoms): 15 to 83 s each on 8 vCPUs (AMD EPYC, Intel Xeon).", "r²SCAN+rVV10 single point of a molecule in the DFT code, with a search for lower electronic states, 4 runs (2 to 14 atoms): 16 to 100 s each on 8 vCPUs (AMD EPYC, Intel Xeon).", "r²SCAN+rVV10 relaxation, with the learned potential PET-MAD choosing the steps, 19 runs (131 to 157 atoms): 31 to 237 s each on 16 vCPUs (AMD EPYC, Intel Xeon).", "anneals by molecular dynamics, and relaxations with a learned potential, and not DFT, 6 runs (145 to 157 atoms): 110 to 188 s each on one shared H100.", "r²SCAN+rVV10 single point, with a search for lower electronic states, 16 runs (131 to 157 atoms): 50 to 241 s each on 16 vCPUs (AMD EPYC, Intel Xeon).", "r²SCAN+rVV10 search for a saddle in the DFT code, with the learned potential PET-MAD choosing the steps, 5 runs (145 to 157 atoms): 103 to 407 s each on 16 vCPUs (Intel Xeon).", "rev-vdW-DF2 single point, with a search for lower electronic states, 2 runs (137 to 149 atoms): 55 to 58 s each on 16 vCPUs (AMD EPYC).", "optB88-vdW single point, with a search for lower electronic states, 2 runs (137 to 149 atoms): 54 to 60 s each on 16 vCPUs (AMD EPYC, Intel Xeon).", "HSE06-D3(BJ) single point, with a search for lower electronic states (149 atoms): 21 s on one H200.", "ωB97M-V single point, with a search for lower electronic states (149 atoms): 29 s on one H200.", "rev-vdW-DF2 single point of a molecule in the DFT code, with a search for lower electronic states, 4 runs (2 to 14 atoms): 15 to 43 s each on 8 vCPUs (AMD EPYC, Intel Xeon).", "optB88-vdW single point of a molecule in the DFT code, with a search for lower electronic states, 4 runs (2 to 14 atoms): 11 to 40 s each on 8 vCPUs (AMD EPYC, Intel Xeon).", "HSE06-D3(BJ) single point of a molecule in the DFT code, with a search for lower electronic states (8 atoms): 50 s on 16 vCPUs (Intel Xeon).", "ωB97M-V single point of a molecule in the DFT code, with a search for lower electronic states (8 atoms): 168 s on 16 vCPUs (Intel Xeon).", "HSE06-D3(BJ) single point of a molecule in the DFT code, with a search for lower electronic states, 3 runs (2 to 14 atoms): 14 to 58 s each on 8 vCPUs (AMD EPYC).", "ωB97M-V single point of a molecule in the DFT code, with a search for lower electronic states, 3 runs (2 to 14 atoms): 35 to 125 s each on 8 vCPUs (AMD EPYC).", "rev-vdW-DF2 single points on 7 structures in the DFT code, with a search for lower electronic states, 2 runs (145 to 157 atoms): 302 to 868 s each on 16 vCPUs (AMD EPYC, Intel Xeon).", "optB88-vdW single points on 7 structures in the DFT code, with a search for lower electronic states, 2 runs (145 to 157 atoms): 531 to 534 s each on 16 vCPUs (Intel Xeon).", "HSE06-D3(BJ) single points on 7 structures in the DFT code, with a search for lower electronic states, 2 runs (145 to 157 atoms): 1,589 to 3,244 s each on 16 vCPUs (AMD EPYC, Intel Xeon).", "ωB97M-V single points on 7 structures in the DFT code, with a search for lower electronic states, 2 runs (145 to 157 atoms): 5,071 to 6,460 s each on 16 vCPUs (AMD EPYC, Intel Xeon).", "HSE06-D3(BJ) single point, with a search for lower electronic states (137 atoms): 19 s on one H100.", "ωB97M-V single point, with a search for lower electronic states (137 atoms): 30 s on one H100.", "r²SCAN+rVV10 force constants by finite differences in the DFT code, 2 runs (137 to 145 atoms): 191 to 1,352 s each on 16 vCPUs (AMD EPYC, Intel Xeon).", "r²SCAN+rVV10 force constants by finite differences in the DFT code (8 atoms): 357 s on 8 vCPUs (Intel Xeon)."]}